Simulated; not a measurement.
{"formula": "HfGeO4", "space_group": "I4_1/a", "property": "the elastic constants, and the bulk, shear and Young's moduli", "method": {"name": "small strains, starting from the crystal as relaxed in revTPSS", "program": "VASP 6.6.1", "run_in": "revTPSS", "as_run": ["VASP strained the relaxed crystal, in revTPSS."], "in_general": "The cell is strained slightly along each independent direction, its atoms are relaxed, and the elastic constants are read from the stresses, in the ground state's own method and magnetic order. The moduli are Hill's means for a dense polycrystal at 0 K. They say how a perfect crystal gives at first, and nothing of when it yields or breaks. Our DFT code, VASP or ABINIT gives the forces and stresses, and our own scripts fit the constants to them. Outside our DFT code they also relax the atoms, and they correct VASP's stress for its cutoff."}, "notes": ["VASP strained the relaxed crystal, in revTPSS."], "structure": {"origin_choice": 2, "cell": {"a": 4.879, "c": 10.515}, "sites": [["Hf", "4a", 0, 0.25, 0.125], ["Ge", "4b", 0, 0.25, 0.625], ["O", "16f", 0.1752, 0.019, 0.2916]], "relaxed_in": "revTPSS", "starting_structure": "a measured one from the Crystallography Open Database"}, "values": {"bulk_modulus_in_GPa": 234, "shear_modulus_in_GPa": 95, "Young's_modulus_in_GPa": 251}, "notes_on_the_results": {"notes": ["Elastic constants in GPa (atoms relaxed under strains of about 1%, x along a and y in the plane of a and b): C₁₁ = 428, C₁₂ = 181, C₁₃ = 142, C₃₃ = 345, C₄₄ = 77.1, C₆₆ = 91.6, C₁₆ = 28.0.", "A polycrystal, by Hill's mean: bulk modulus 234 GPa, shear modulus 94.8 GPa, Young's modulus 251 GPa, Poisson's ratio 0.32."]}, "run_times": {"this_calculation": ["The learned potential PET-OMat, finite-difference Hessian to precondition DFT's relaxation, 5 runs (12 atoms): 11 to 14 s each on 4 vCPUs (AMD EPYC), summing to 62 s.", "VASP, revTPSS relaxation in a fixed cell for the elastic constants, 5 runs (12 atoms, 144 k-points): from 86 s (2 steps) to 5.8 min (4 steps) on 16 vCPUs, summing to 21 min.", "Together these used 5.6 vCPU-hours."]}}